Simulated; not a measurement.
{"formula": "ThIn3", "space_group": "Pm-3m", "property": "electric field gradients and quadrupole couplings", "method": {"name": "r²SCAN", "program": "dft", "known_error": "In our tests on 74 crystals, 83 quadrupole couplings of various elements lay typically 10% from the measured ones, and within 25% four times in five, though small ones can be far off."}, "notes": ["The gradients are for atoms at rest. Vzz is the tensor's principal value of largest size. A coupling is the size of eQVzz/h, for the isotope's tabulated quadrupole moment Q (Stone, IAEA, INDC(NDS)-0833, 2021).", "Spin–orbit coupling is left out, which can move the gradients at and beside Th and In. In our tests it moved some heavy elements' by next to nothing, and Bi's in Bi₂Se₃ by over half."], "values": {"sites": {"Th": {"Vzz_1e21_V_per_m2": 0.0}, "In": {"Vzz_1e21_V_per_m2": 14.6, "asymmetry": 0.0, "Vzz_axis": "along ⟨100⟩", "isotope": "115In", "quadrupole_coupling_size_MHz": 272, "highest_NQR_line_MHz": 45.3}}}, "structure": {"cell": {"a": 4.724}, "sites": [["Th", "1a", 0, 0, 0], ["In", "3c", 0, 0.5, 0.5]], "relaxed_in": "r²SCAN", "starting_structure": "a calculated one from the Materials Project"}, "ground_state": {"method": "r²SCAN", "program": "dft", "energy_above_hull_meV_per_atom": 0, "magnetic_order": "none"}, "notes_on_the_results": {"notes": ["Among the atoms of In, Vzz lies along 3 different directions.", "By Löwdin's projections, In's p orbital along the axis of Vzz holds 0.53 electrons, and the two across it 0.71 each on average. These counts move charge from anions to cations, so they compare only between sites with like neighbours, and to about 0.03 electron. In our tests an imbalance of under 0.2 electron followed the gradient poorly."]}, "run_times": {"this_property": ["r²SCAN single point with electric field gradients, 2 runs (4 atoms): 11 s (3,456 k-points) and 22 s (9,826 k-points) on 4 vCPUs (AMD EPYC).", "r²SCAN single point (4 atoms, 2,048 k-points): 6 s on 4 vCPUs (AMD EPYC).", "Together these used 2.6 vCPU-minutes."]}}